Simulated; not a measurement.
{"formula": "TlScGeSe3", "space_group": "P2_1/m", "property": "orbital make-up of the electronic states", "method": {"name": "r²SCAN+rVV10, with Löwdin's projections of the states", "program": "our DFT code", "known_error": "In our tests on 61 crystals, our DFT code and VASP agreed within 0.05 eV on a centre and 1 point on a share nine times in ten, but another choice of orbitals often changes a share by 10 to 60% of itself, and typically moves a centre by 0.1 eV, or by 0.3 for an early metal's d and 0.7 for a metal's p."}, "notes": ["Our DFT code projects the states on free atoms' orbitals, made orthogonal by Löwdin's method, and our own script averages over energy, so counts and shares are approximate.", "A shell's centre is the mean energy of the middle 80% of its filled states, over all its element's atoms, and its marks are the means around their 10% and 90% points. Its count includes its share of the bonds, so a formally empty shell has one too.", "Energies are from the valence-band top, and states are counted down to −17 eV. A shell may have gaps between its marks, so its centre is a mean and needn't be a level. Weight in a distant band can pull a mark far out, and the centre too.", "The shares of the highest filled and the lowest empty state are means over any states that are degenerate with them. Those within 0.3 eV can differ, since a flatter band nearby can outweigh that state.", "The rest of the states lies in shells that aren't named, such as most elements' outer s, or in no orbital, as between the atoms. Most metals' empty p shells aren't projected on, so their neighbours' counts and shares take in part of that weight.", "The d shell of Sc is wide enough to take in part of the neighbours' states, so its weight in the filled states can be too high.", "These states are calculated without spin–orbit coupling, which would split Se 4p and Tl 6p.", "The remaining notes are on the crystal's structure and ground state.", "Without spin–orbit coupling, a narrow gap in r²SCAN+rVV10 of a compound of Sb, Te, Hg or Tl can be too wide as well as too narrow."], "values": {"filled_shells": {"Tl 6s": {"electrons_per_atom": 1.9, "centre_eV": -5.1, "lower_mark_eV": -6.7, "upper_mark_eV": -1.8}, "Tl 6p": {"electrons_per_atom": 0.9, "centre_eV": null, "lower_mark_eV": null, "upper_mark_eV": -1.9}, "Sc 3d": {"electrons_per_atom": 1.6, "centre_eV": null, "lower_mark_eV": null, "upper_mark_eV": -1.6}, "Ge 4s": {"electrons_per_atom": 1.6, "centre_eV": -7.74, "lower_mark_eV": -12.7, "upper_mark_eV": -1.4}, "Ge 4p": {"electrons_per_atom": 2.2, "centre_eV": null, "lower_mark_eV": null, "upper_mark_eV": -1.7}, "Se 4p": {"electrons_per_atom": 4.6, "centre_eV": -2.86, "lower_mark_eV": -5.2, "upper_mark_eV": -1.4}}, "shares_within_0.3_eV_of_the_valence_band_top_percent": {"Se 4p": 59, "Ge 4s": 19, "Ge 4p": 7, "Sc 3d": 5, "Tl 6s": 4, "Tl 6p": 2, "the rest": 3}, "shares_within_0.3_eV_of_the_conduction_band_bottom_percent": {"Sc 3d": 58, "Tl 6p": 16, "Ge 4p": 9, "Se 4p": 7, "Ge 4s": 2, "the rest": 7}, "shares_of_the_highest_filled_state_percent": {"Se 4p": 61, "Ge 4s": 20, "Tl 6s": 6, "Ge 4p": 5, "Sc 3d": 4, "Tl 6p": 1, "the rest": 3}, "shares_of_the_lowest_empty_state_percent": {"Ge 4p": 39, "Sc 3d": 20, "Ge 4s": 12, "Se 4p": 9, "Tl 6p": 9, "the rest": 11}}, "structure": {"cell": {"a": 8.301, "b": 3.856, "c": 10.505, "beta": 108.2}, "sites": [["Tl", "2e", 0.2315, 0.25, 0.2735], ["Sc", "2e", 0.6336, 0.25, 0.1547], ["Ge", "2e", 0.1335, 0.25, 0.5579], ["Se", "2e", 0.1226, 0.25, 0.7894], ["Se", "2e", 0.6075, 0.25, 0.8952], ["Se", "2e", 0.6526, 0.25, 0.4194]], "relaxed_in": "r²SCAN+rVV10", "starting_structure": "a calculated one from the Open Quantum Materials Database"}, "ground_state": {"method": "r²SCAN+rVV10", "program": "our DFT code", "energy_above_hull_meV_per_atom": 11, "magnetic_order": "none"}, "notes_on_the_results": {"notes": ["Part of Tl 6p lies far down, among the s bands, which pull its lower mark down to −13.4 eV, and can pull its centre too, which comes out at −5.23 eV, so neither is given as a value.", "Part of Sc 3d lies far down, among the s bands, which pull its lower mark down to −9.2 eV, and can pull its centre too, which comes out at −2.96 eV, so neither is given as a value.", "Part of Ge 4p lies far down, among the s bands, which pull its lower mark down to −12.4 eV, and can pull its centre too, which comes out at −4.64 eV, so neither is given as a value."]}, "run_times": {"this_property": ["Our DFT code, r²SCAN+rVV10 single point with density of states (12 atoms, 84 k-points, 630-point k-mesh for the density of states): 35 s on 16 vCPUs (Intel Xeon)."]}}